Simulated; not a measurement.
{"formula": "TiSnO3", "space_group": "P2_1/m", "property": "band gap under pressure", "method": {"name": "r²SCAN+rVV10, from cells of slightly less and more volume with the shape and atoms relaxed, at 0 K", "program": "dft", "known_error": "In our tests of r²SCAN on nine mostly stiff crystals without moments, the gap's dE/d ln V was on average 1.0 eV from the measured one and its dE/dP 7 meV per GPa, though a soft crystal's error per GPa can be many times that."}, "notes": ["Its molecules, chains or layers are only weakly bound to one another, so the modulus, and any slope per GPa, is rough.", "The slopes leave out spin–orbit coupling, which can change them.", "The remaining notes are on the crystal's structure and ground state.", "The gap in r²SCAN+rVV10 is typically 20 to 30% too narrow, by our tests."], "structure": {"cell": {"a": 6.151, "b": 3.658, "c": 6.702, "beta": 111.4}, "sites": [["Ti", "2e", 0.0178, 0.25, 0.1936], ["Sn", "2e", 0.4196, 0.25, 0.7225], ["O", "2e", 0.0532, 0.25, 0.902], ["O", "2e", 0.3091, 0.25, 0.3865], ["O", "2e", 0.8059, 0.25, 0.3269]], "relaxed_in": "r²SCAN+rVV10", "starting_structure": "a calculated one from the Alexandria database"}, "values": {"gap_slope_with_pressure_meV_per_GPa": -54.6, "gap_slope_with_log_volume_eV": 2.56, "least_direct_gap_slope_with_log_volume_eV": 1.49, "hydrostatic_bulk_modulus_GPa": 46.8}, "measured": ["Measured on TiSnO3 (R-3): bulk modulus 23 GPa (synchrotron powder diffraction in a diamond anvil cell to 19 GPa)."], "ground_state": {"method": "r²SCAN+rVV10", "program": "dft", "energy_above_hull_meV_per_atom": 68, "band_gap_eV": 2.23, "band_gap_with_spin_orbit_eV": 2.22, "magnetic_order": "none"}, "notes_on_the_results": {"notes": ["With 2% less and more volume (steps of 0.02 in ln V), and the shape and atoms relaxed, the pressure changes by +1.00 and −0.87 GPa, which is a bulk modulus of 46.8 GPa. Each 1% of volume changes a by 0.47%, b by 0.14% and c by 0.32%, and the angles too.", "The r²SCAN+rVV10 gap changes by −50 meV when squeezed and by +53 meV when stretched, so dE/d ln V is 2.56 eV and dE/dP is −54.6 meV per GPa.", "The least direct gap changes by −27 meV when squeezed and by +32 meV when stretched, so its dE/d ln V is 1.49 eV and its dE/dP is −31.8 meV per GPa.", "The remaining notes are on the crystal's structure and ground state.", "Another structure of this formula, one from the Materials Project in space group R-3, lies 41 meV per atom below the crystal."]}, "run_times": {"this_property": ["r²SCAN+rVV10 relaxation in a fixed cell, 9 runs (10 atoms, 270 k-points): from 7 s (1 step) to 20 s (6 steps) on 16 vCPUs (AMD EPYC), summing to 2.1 min.", "r²SCAN+rVV10 single point with band energies, 3 runs (10 atoms): from 12 s (80 k-points, bands at 80 k-points) to 12 s (60 k-points, bands at 75 k-points) on 4 vCPUs (AMD EPYC), summing to 36 s.", "Together these used 35 vCPU-minutes."]}}